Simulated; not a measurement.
{"formula": "LiHfO(PO4)", "space_group": "C2/c", "property": "spin–orbit splittings at the band edges", "method": {"name": "r²SCAN with spin–orbit coupling", "program": "dft", "known_error": "In our tests on 11 semiconductors with no atom heavier than tellurium, r²SCAN's split-off energies were typically 5% under the measured ones (in Carrier and Wei, arXiv:cond-mat/0403409), while its gaps are usually too narrow, and its spin splittings have had only one test against measurement (Sakano et al., arXiv:1205.3005)."}, "notes": ["The bands, and so the gap, were made self-consistent with spin–orbit coupling, with no atom moved.", "The crystal has an inversion, which with time reversal keeps every level twofold, so no band's spins are split.", "Coordinates of k are in the reciprocal axes of the conventional cell.", "The remaining notes are on the crystal's structure and ground state.", "The gap in r²SCAN is typically 20 to 30% too narrow, by our tests."], "structure": {"cell": {"a": 7.548, "b": 7.986, "c": 7.51, "beta": 118.8}, "sites": [["Li", "4e", 0, 0.3186, 0.25], ["Hf", "4a", 0, 0, 0], ["P", "4e", 0, 0.6392, 0.25], ["O", "4e", 0, 0.0879, 0.25], ["O", "8f", 0.018, 0.2511, 0.5917], ["O", "8f", 0.1813, 0.4811, 0.8527]], "relaxed_in": "r²SCAN", "starting_structure": "a calculated one from the Alexandria database"}, "values": {"r²SCAN_gap_without_the_coupling_eV": 5.54, "r²SCAN_gap_with_the_coupling_eV": 5.5, "valence_top_at": "near k = (0.5, 0, 0)", "conduction_bottom_at": "Γ", "valence_spin_splitting_meV": 0, "valence_spin_splitting_coefficient_α_eV_Å": 0, "conduction_spin_splitting_meV": 0, "conduction_spin_splitting_coefficient_α_eV_Å": 0}, "ground_state": {"method": "r²SCAN", "program": "dft", "energy_above_hull_meV_per_atom": 38, "magnetic_order": "none"}, "notes_on_the_results": {"notes": ["Without the coupling, neither edge is a threefold level that lies clear of the other bands, so no split-off energy is given."]}, "run_times": {"this_property": ["r²SCAN+SOC single point with band energies (16 atoms, 45 k-points, with a search for the band edges over many further k-points): 26 s on 16 vCPUs (Intel Xeon)."]}}